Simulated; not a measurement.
{"formula": "C20H14Co", "space_group": "P-1", "property": "electric field gradients and quadrupole couplings", "method": {"name": "r²SCAN+rVV10", "program": "dft", "known_error": "In our tests on 74 crystals, none a known magnet or with a U, 83 quadrupole couplings lay typically 10% from the measured ones, but small ones can be far off, and in four salts with nearly degenerate d orbitals Fe's Mössbauer splittings were mostly 1.6 to 3 times too large."}, "notes": ["The gradients are for atoms at rest. Vzz is the tensor's principal value of largest size. A coupling is the size of eQVzz/h, for the isotope's tabulated quadrupole moment Q (Stone, IAEA, INDC(NDS)-0833, 2021). A site's number counts its element's sites in the structure's order.", "The gradients are those of the magnetic state, whose order, uneven filling of the orbitals or slight distortion can give a site a gradient or an asymmetry that the structure's symmetry forbids. Where it makes a site's atoms differ, the largest is given. An NQR line leaves out the hyperfine field of that order, which would split it.", "Our tests had no ²H. Where water or a CH₃, NH₃ or NH₄ group turns, a measured coupling is an average, and can be far smaller.", "The remaining notes are on the crystal's structure and ground state.", "Without a U, the gap in r²SCAN+rVV10 of a compound with moments on an open d shell can be several times too narrow.", "r²SCAN+rVV10 can choose the wrong magnetic order, or give one to a crystal that really has none."], "structure": {"cell": {"a": 7.649, "b": 9.5, "c": 9.763, "alpha": 74.69, "beta": 74.93, "gamma": 71.76}, "sites": [["Co", "2i", 0.0611, 0.3149, 0.2461], ["C", "2i", 0.0259, 0.7819, 0.3809], ["C", "2i", 0.062, 0.8157, 0.2249], ["C", "2i", 0.0888, 0.1239, 0.85], ["C", "2i", 0.1412, 0.4958, 0.8299], ["C", "2i", 0.1492, 0.5065, 0.6818], ["C", "2i", 0.1663, 0.1808, 0.5453], ["C", "2i", 0.1732, 0.654, 0.6071], ["C", "2i", 0.1775, 0.6301, 0.8465], ["C", "2i", 0.1848, 0.7112, 0.4499], ["C", "2i", 0.2058, 0.7242, 0.7091], ["C", "2i", 0.2288, 0.2057, 0.3864], ["C", "2i", 0.2423, 0.1047, 0.2939], ["C", "2i", 0.2484, 0.7876, 0.1456], ["C", "2i", 0.2705, 0.0921, 0.7763], ["C", "2i", 0.3078, 0.1195, 0.6246], ["C", "2i", 0.3053, 0.1736, 0.1503], ["C", "2i", 0.3065, 0.3275, 0.2988], ["C", "2i", 0.3418, 0.3129, 0.1534], ["C", "2i", 0.364, 0.6859, 0.3669], ["C", "2i", 0.3971, 0.7252, 0.2153], ["H", "2i", 0.0568, 0.1048, 0.9674], ["H", "2i", 0.1155, 0.4027, 0.9168], ["H", "2i", 0.1248, 0.4262, 0.6334], ["H", "2i", 0.1827, 0.6524, 0.948], ["H", "2i", 0.1991, 0.0009, 0.3293], ["H", "2i", 0.2306, 0.8349, 0.685], ["H", "2i", 0.2712, 0.8174, 0.0282], ["H", "2i", 0.3238, 0.1296, 0.0546], ["H", "2i", 0.3165, 0.4213, 0.3366], ["H", "2i", 0.3871, 0.045, 0.8328], ["H", "2i", 0.3911, 0.3915, 0.0601], ["H", "2i", 0.4523, 0.0939, 0.5671], ["H", "2i", 0.4825, 0.6325, 0.421], ["H", "2i", 0.4597, 0.2967, 0.8443]], "relaxed_in": "r²SCAN+rVV10", "starting_structure": "a measured one from the Crystallography Open Database"}, "values": {"sites": {"Co": {"Vzz_1e21_V_per_m2": -13.0, "asymmetry": 0.67, "Vzz_axis": "at 86° to its shortest bond (to C)", "isotope": "59Co", "quadrupole_coupling_size_MHz": 132, "highest_NQR_line_MHz": 27.0}, "C1": {"Vzz_1e21_V_per_m2": 2.28, "asymmetry": 0.11}, "C2": {"Vzz_1e21_V_per_m2": 2.89, "asymmetry": 0.19}, "C3": {"Vzz_1e21_V_per_m2": 2.76, "asymmetry": 0.35}, "C4": {"Vzz_1e21_V_per_m2": 2.22, "asymmetry": 0.24}, "C5": {"Vzz_1e21_V_per_m2": 1.74, "asymmetry": 0.44}, "C6": {"Vzz_1e21_V_per_m2": 2.24, "asymmetry": 0.53}, "C7": {"Vzz_1e21_V_per_m2": 1.72, "asymmetry": 0.13}, "C8": {"Vzz_1e21_V_per_m2": 2.2, "asymmetry": 0.17}, "C9": {"Vzz_1e21_V_per_m2": 2.31, "asymmetry": 0.51}, "C10": {"Vzz_1e21_V_per_m2": 1.91, "asymmetry": 0.38}, "C11": {"Vzz_1e21_V_per_m2": 1.73, "asymmetry": 0.15}, "C12": {"Vzz_1e21_V_per_m2": 1.79, "asymmetry": 0.45}, "C13": {"Vzz_1e21_V_per_m2": 2.71, "asymmetry": 0.38}, "C14": {"Vzz_1e21_V_per_m2": 3.1, "asymmetry": 0.17}, "C15": {"Vzz_1e21_V_per_m2": 2.84, "asymmetry": 0.07}, "C16": {"Vzz_1e21_V_per_m2": 1.86, "asymmetry": 0.15}, "C17": {"Vzz_1e21_V_per_m2": 1.83, "asymmetry": 0.37}, "C18": {"Vzz_1e21_V_per_m2": 2.23, "asymmetry": 0.21}, "C19": {"Vzz_1e21_V_per_m2": 2.85, "asymmetry": 0.06}, "C20": {"Vzz_1e21_V_per_m2": 3.15, "asymmetry": 0.16}, "H1": {"Vzz_1e21_V_per_m2": 2.83, "asymmetry": 0.07, "isotope": "2H", "quadrupole_coupling_size_MHz": 0.196, "highest_NQR_line_MHz": 0.15}, "H2": {"Vzz_1e21_V_per_m2": 2.93, "asymmetry": 0.04, "isotope": "2H", "quadrupole_coupling_size_MHz": 0.203, "highest_NQR_line_MHz": 0.154}, "H3": {"Vzz_1e21_V_per_m2": 2.98, "asymmetry": 0.07, "isotope": "2H", "quadrupole_coupling_size_MHz": 0.206, "highest_NQR_line_MHz": 0.158}, "H4": {"Vzz_1e21_V_per_m2": 2.97, "asymmetry": 0.05, "isotope": "2H", "quadrupole_coupling_size_MHz": 0.205, "highest_NQR_line_MHz": 0.157}, "H5": {"Vzz_1e21_V_per_m2": 2.97, "asymmetry": 0.07, "isotope": "2H", "quadrupole_coupling_size_MHz": 0.206, "highest_NQR_line_MHz": 0.158}, "H6": {"Vzz_1e21_V_per_m2": 2.95, "asymmetry": 0.07, "isotope": "2H", "quadrupole_coupling_size_MHz": 0.204, "highest_NQR_line_MHz": 0.156}, "H7": {"Vzz_1e21_V_per_m2": 2.84, "asymmetry": 0.06, "isotope": "2H", "quadrupole_coupling_size_MHz": 0.196, "highest_NQR_line_MHz": 0.15}, "H8": {"Vzz_1e21_V_per_m2": 3.0, "asymmetry": 0.06, "isotope": "2H", "quadrupole_coupling_size_MHz": 0.207, "highest_NQR_line_MHz": 0.158}, "H9": {"Vzz_1e21_V_per_m2": 2.96, "asymmetry": 0.07, "isotope": "2H", "quadrupole_coupling_size_MHz": 0.204, "highest_NQR_line_MHz": 0.157}, "H10": {"Vzz_1e21_V_per_m2": 2.87, "asymmetry": 0.06, "isotope": "2H", "quadrupole_coupling_size_MHz": 0.199, "highest_NQR_line_MHz": 0.152}, "H11": {"Vzz_1e21_V_per_m2": 2.97, "asymmetry": 0.06, "isotope": "2H", "quadrupole_coupling_size_MHz": 0.205, "highest_NQR_line_MHz": 0.157}, "H12": {"Vzz_1e21_V_per_m2": 2.85, "asymmetry": 0.06, "isotope": "2H", "quadrupole_coupling_size_MHz": 0.197, "highest_NQR_line_MHz": 0.151}, "H13": {"Vzz_1e21_V_per_m2": 2.84, "asymmetry": 0.06, "isotope": "2H", "quadrupole_coupling_size_MHz": 0.196, "highest_NQR_line_MHz": 0.15}, "H14": {"Vzz_1e21_V_per_m2": 2.9, "asymmetry": 0.05, "isotope": "2H", "quadrupole_coupling_size_MHz": 0.2, "highest_NQR_line_MHz": 0.153}}}, "ground_state": {"method": "r²SCAN+rVV10", "program": "dft", "energy_above_hull_meV_per_atom": 202, "magnetic_order": "antiferromagnetic"}, "notes_on_the_results": {"notes": ["By Löwdin's projections, Co's d orbitals hold 7.76 electrons, and dxy + dx²−y² − (dxz + dyz)/2 − dz² is −0.49, with z along the axis of Vzz. These counts move charge from anions to cations, so they compare only between sites with like neighbours, and to about 0.03 electron. A positive imbalance makes Vzz more positive, but uneven p orbitals, which aren't counted, often outweigh it."]}, "run_times": {"this_property": ["r²SCAN+rVV10 single point with electric field gradients (140 atoms, 40 k-points, spin-polarised): 14 min on 16 vCPUs (Intel Xeon).", "r²SCAN+rVV10 single point (140 atoms, 40 k-points, spin-polarised): 7.8 min on 16 vCPUs (Intel Xeon).", "Together these used 5.8 vCPU-hours."]}}